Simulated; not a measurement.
{"formula": "Mg3Al2Si3O12", "space_group": "Ia-3d", "property": "relaxed structure and ground state", "method": {"name": "PBE", "program": "dft", "in_general": "The crystal is relaxed with density functional theory in a plane-wave PAW code, using PBE, a GGA functional, with spin. DFT starts from a learned potential's guess (PET-MAD or PET-OMat) where that lies near the starting structure, and from the starting structure too where the guess goes far. A few collinear magnetic orders are tried wherever a moment survives, and the relaxation keeps the starting symmetry unless such an order lowers it. All this is at 0 K, for perfectly ordered crystals, without zero-point energy, spin–orbit coupling, a Hubbard U or long-range dispersion forces."}, "structure": {"cell": {"a": 11.571}, "sites": [["Mg", "24c", 0.125, 0, 0.25], ["Al", "16a", 0, 0, 0], ["Si", "24d", 0.375, 0, 0.25], ["O", "96h", 0.0327, 0.5502, 0.3466]], "relaxed_in": "PBE", "starting_structure": "a measured one from the Crystallography Open Database", "before_relaxation": {"space_group": "Ia-3d", "cell": {"a": 11.454}, "sites": [["Mg", "24c", 0.125, 0, 0.25], ["Al", "16a", 0, 0, 0], ["Si", "24d", 0.375, 0, 0.25], ["O", "96h", 0.0329, 0.5503, 0.3467]]}}, "values": {"volume_Å3_per_atom": 9.68, "density_g_per_cm3": 3.46, "formation_energy_eV_per_atom": -2.818, "band_gap_eV": 4.95, "least_direct_gap_eV": 4.98, "magnetic_order": "none"}, "measured": ["Measured at 300 K: a = 11.454 Å (Pavese et al., American Mineralogist 80, 457, 1995; COD 9001685). The relaxed volume is 3.1% larger. In the measured cell, the relaxed fractional coordinates put every atom within 0.01 Å of its measured place."], "notes_on_the_results": {"notes": ["Relaxed Mg₃Al₂Si₃O₁₂: space group Ia-3d, 80 atoms in the primitive cell, 9.68 Å³ per atom, 3.46 g/cm³", "Neighbours: Mg has 8 O (4 at 2.22 and 4 at 2.37 Å). Al has 6 O at 1.91 Å [AlO₆ octahedron]. Si has 4 O at 1.65 Å [SiO₄ tetrahedron, angles 99 to 115°]. O has 1 Si at 1.65 Å, 1 Al at 1.91 Å (Si–O–Al 131°) and 2 Mg at 2.22 and 2.37 Å. The shortest Mg–Si distance is 2.89 Å, Mg–Al 3.23 Å, Al–Si 3.23 Å, Mg–Mg 3.54 Å and Si–Si 3.54 Å.", "Formation energy: −2.818 eV per atom, from hcp Mg (space group P6_3/mmc), fcc Al (space group Fm-3m), Si (space group Fd-3m) and O₂ molecules.", "Magnetism: no moments survive from a start with parallel spins.", "Band gap (PBE): 4.95 eV, indirect, from H to Γ. The least direct gap is 4.98 eV, at Γ."]}, "run_times": {"this_calculation": ["The learned potential PET-MAD, first guess at the structure, which DFT may not use (80 atoms): 13 s on 4 vCPUs (Intel Xeon).", "PBE single point, 2 runs (80 atoms): 10 s (4×4×4 k-mesh) and 12 s (3×3×3 k-mesh, spin-polarised) on 16 vCPUs (AMD EPYC).", "PBE relaxation (80 atoms, 3×3×3 k-mesh, 6 steps): 10 s on 16 vCPUs (AMD EPYC).", "PBE single point with band energies, 3 runs (80 atoms, 3×3×3 k-mesh): from 9 s (bands at 4 k-points) to 31 s (bands at 8 k-points) on 16 vCPUs, summing to 52 s.", "Together these used 23 vCPU-minutes."]}}